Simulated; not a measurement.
{"formula": "BSeF", "space_group": "R3m", "property": "dielectric response", "method": {"name": "r²SCAN perturbation theory for the field, and r²SCAN+rVV10 finite displacements for the vibrations, at 0 K", "program": "dft", "known_error": "In our tests against measurements, in r²SCAN, electronic permittivities of main-group and closed-shell compounds were typically 4% too high (65 crystals), and static ones under 20 were 4% off (85, mostly measured at room temperature)."}, "notes": ["The indices and the reflectance, at normal incidence, hold well below the gap and above the vibrations, and the polarisability is by Clausius and Mossotti's relation. A single permittivity is a mean over directions, and the single index and the reflectance follow from the mean electronic permittivity. The principal indices are listed lowest first, and the birefringence is their spread.", "Tensors have x along a and y in the plane of a and b, and a Born tensor is that of the atom at its site's listed position, with a row for each direction of the field.", "The listed frequencies are harmonic, at Γ and transverse, with each degenerate set given once. Stability away from Γ wasn't calculated.", "The static permittivity is for a cell that keeps its shape, so it leaves out any part from a piezoelectric strain.", "The remaining notes are on the crystal's structure and ground state.", "The gap in r²SCAN+rVV10 is typically 20 to 30% too narrow, by our tests."], "structure": {"cell": {"a": 3.276, "c": 15.352}, "sites": [["B", "3a", 0, 0, 0], ["Se", "3a", 0, 0, 0.3932], ["F", "3a", 0, 0, 0.9127]], "relaxed_in": "r²SCAN+rVV10", "starting_structure": "a calculated one from the Alexandria database"}, "values": {"static_permittivity": 5.7, "electronic_permittivity": 4.46, "ionic_permittivity": 1.24, "refractive_index": 2.11, "principal_refractive_indices": [1.604, 2.324, 2.324], "birefringence": 0.72, "reflectance_below_the_gap": 0.128, "electronic_polarisability_Å3_per_formula_unit": 6.08, "static_permittivity_tensor": [[7.13, 0, 0], [0, 7.13, 0], [0, 0, 2.84]], "electronic_permittivity_tensor": [[5.4, 0, 0], [0, 5.4, 0], [0, 0, 2.57]], "born_charges_e": [{"site": "B", "mean": 1.93, "tensor": [[2.14, 0, 0], [0, 2.14, 0], [0, 0, 1.51]]}, {"site": "Se", "mean": -0.91, "tensor": [[-1.42, 0, 0], [0, -1.42, 0], [0, 0, 0.11]]}, {"site": "F", "mean": -1.02, "tensor": [[-0.72, 0, 0], [0, -0.72, 0], [0, 0, -1.62]]}], "infrared_active_frequencies_cm-1": [213, 413, 552, 1229], "permittivity_that_each_adds": [0.08, 0.01, 1.07, 0.08], "other_optical_frequencies_cm-1": [], "highest_polar_longitudinal_frequency_cm-1": 1284}, "ground_state": {"method": "r²SCAN+rVV10", "program": "dft", "energy_above_hull_meV_per_atom": 30, "magnetic_order": "none"}, "notes_on_the_results": {"notes": ["Of the 1.24 that the ions add to the mean permittivity, 1.07 comes from the vibration at 552 cm⁻¹ (kinetic energy 90% B). The polar vibrations' mean frequency, weighted by what each adds and taken over inverse squares, is 477 cm⁻¹.", "The lowest optical vibration's kinetic energy is 80% F and 20% Se, and the highest one's 70% B and 30% F."]}, "run_times": {"this_property": ["r²SCAN+rVV10 finite-difference Γ-point phonons with their ground state (3 atoms, 196 k-points): 29 s on 4 vCPUs (Intel Xeon).", "r²SCAN DFPT permittivity and Born charges with their ground state (3 atoms, 196 k-points, further k-points of its own for the field's response): 15 s on 4 vCPUs (AMD EPYC).", "Together these used 2.9 vCPU-minutes."]}}